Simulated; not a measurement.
{"formula": "CaV4O9", "space_group": "P4/n", "property": "a calculation that gave no result", "of": {"calculation": "a search for hops in a learned potential", "settings": {"ion": "O", "by": "vacancy"}}, "method": {"name": "a search for hops in a learned potential, for the crystal as relaxed in r²SCAN+U (U = 1 eV on V)", "program": "UPET 0.3.1, and the DFT code"}, "notes": ["The remaining notes are on the crystal's structure and ground state.", "r²SCAN+U can choose the wrong magnetic order, or give one to a crystal that really has none.", "A U can give moments to a compound with one d electron that really has none, as it does the metal SrVO₃, and VO₂, whose ions really pair."], "caution": "The crystal's structure or ground state is in some doubt; see the notes after the results.", "structure": {"origin_choice": 2, "cell": {"a": 8.302, "c": 5.012}, "sites": [["Ca", "2c", 0.25, 0.25, 0.3363], ["V", "8g", 0.0366, 0.6589, 0.1304], ["O", "2a", 0.25, 0.75, 0], ["O", "8g", 0.0005, 0.3225, 0.5557], ["O", "8g", 0.0435, 0.1431, 0.0338]], "relaxed_in": "r²SCAN+U (U = 1 eV on V)", "starting_structure": "a measured one from the Crystallography Open Database"}, "ground_state": {"method": "r²SCAN+U", "program": "dft", "energy_above_hull_meV_per_atom": 8, "magnetic_order": "antiferromagnetic", "kind_of_order_is_decided_in_this_method": false}, "notes_on_the_results": {"notes": ["No barrier is given for O by vacancies, since the search in the learned potential failed to reach the saddle of a hop that may decide the barrier. So DFT had no sound path to calculate. The search ran in the learned potential PET-OMat, in a supercell of 56 atoms that repeats every 8.3 Å, with the crystal's lattice held. The vacancy and its saddles were then relaxed again in a cell of 224 atoms (15.4 Å), whose energies are given. The potential has no notion of charge. The vacancy is split, with one O between two empty sites, O2 and O2, that lie 3.05 Å apart (that O has 2 V at 1.93 Å and 1 Ca at 2.25 Å). It is 0.19 eV higher when split, with one O between two empty sites, O2 and O2, that lie 3.11 Å apart (that O has 2 V at 1.90 Å and 6 O at 2.76 to 3.01 Å); 0.23 eV higher at O2 (1 atom of V has moved 1.3 Å); 1.98 eV higher at O3; and 2.43 eV higher at O1. Energies are counted from the vacancy's lowest form. The vacancy's lowest hops are one from the split form on O2/O2 to O2, of 1.13 Å, with its saddle at 0.33 eV; one from the split form on O2/O2 to the split form on O2/O2, in which 3 atoms move, but not in step, by 3.00, 2.00 and 1.13 Å, at 0.41 eV in the smaller cell; one from the split form on O2/O2 to the split form on O2/O2, in which 3 atoms move, but not in step, by 3.00, 1.13 and 1.13 Å, at 0.43 eV; one from O2 to O2, of 3.00 Å in the bc plane, at 0.44 eV; one from the split form on O2/O2 to O2, of 1.51 Å, at 0.45 eV. A saddle that is given only for the smaller cell couldn't be followed into the larger. Of 68 candidate hops, 31 were followed to a saddle, and 8 of those proved to be several hops in a row. As the potential relaxes them, without DFT, the hops that it followed to a saddle cross the crystal in the ab plane at 0.43 eV, which is at best an upper limit. That figure doesn't count as a value. Halfway along, and roughly relaxed by the potential in the smaller cell, 2 hops whose saddles weren't reached lie at 0.38 eV and 0.39 eV. The search broke down there, so that is no result. Their bands had their highest images at 1.11 eV and 8.14 eV when given up, which is no result either. Every barrier, place, length and energy here, but the perfect crystal's, comes from structures that the learned potential relaxed and DFT didn't. Fixed settings of the search for hops, unless a run says otherwise: BFGS relaxes the defect's forms to 0.015 eV/Å or for 150 steps, whichever comes first. Each hop is first relaxed halfway along, in up to 5 of the roomiest ways past the atoms in between. Only hops that may bear on a barrier, and a few more, get a band, by one of those ways. Another way gets one only if its middle lies below that band's top, so a lower way can be missed. A band starts with 5 to 9 images between its ends, and has springs of 1 eV/Å² and the improved tangent. FIRE moves it to 0.3 eV/Å or for 25 steps, and then, with its top image climbing and looser limits for the others, to 0.04 eV/Å or for 80 steps. A band that passes a resting place is split there. A top image that hasn't settled is then moved on its own, by BFGS. A hop is given up if its ends relax to other places, if over 0.12 eV/Å is left on its top image, or if an atom jumps over 2.2 Å between images. In a larger cell BFGS relaxes each form and saddle to 0.01 eV/Å or for 110 steps, with a saddle kept from moving along its band. Any band still running 120 minutes into the search is stopped, and so is any relaxation at 180 minutes. Within one search, any second potential only recalculates the energies, with no atom moved, and its figures aren't given here.", "The remaining notes are on the crystal's structure and ground state.", "Learned potentials relaxed some other structures of this formula and put them higher, and DFT didn't calculate them, so one may still be lower.", "The magnetic order is undecided, since the lowest states are too close to rank with confidence."]}, "run_times": {"this_calculation": ["The learned potential PET-OMat, relaxations and nudged elastic bands for a vacancy's hops, then single points of the smaller cell in MACE-MPA-0 (55 atoms, at least 31 paths, minima and saddles relaxed again with 223 atoms): 68 min on 16 vCPUs (AMD EPYC)."]}}